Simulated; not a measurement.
{"material": "amorphous Zr₇₀Pb₃₀ oxide", "family": "optical oxide films and glasses", "design": {"base": "Zr", "second": "Pb", "second_percent": 30, "third": null, "third_percent": 0, "fourth": null, "fourth_percent": 0}, "nominal_atomic_percent": {"O": 62.96, "Pb": 11.11, "Zr": 25.93}, "method": "One cell of this glass, which learned potentials quenched from the melt and DFT then relaxed. One cell's values scatter about the glass's. Springs kept the hot anions from pairing. So fast a quench leaves more disorder than a real glass has, and the composition may really crystallise or unmix. VASP then calculated the cells in r²SCAN+rVV10 at one k-point, without spin. A learned potential proposes how the ions follow a strain or a field, and directions in which it slides are pinned. That can leave one cell's modulus a fifth too high. The moduli are Voigt's averages, an upper bound. Neighbours are counted within 1.32 times the cation's usual distance to its three nearest anions, and their means are over the cations. The mean bond length averages each kind of bond's median. The formation energy is from the elements' crystals and molecules, with no correction. The electrons' responses are plain r²SCAN's. The spectrum is of independent electrons on a finer mesh, with the empty bands raised by HSE06's shift. Tauc's line is fitted where α is 30,000 to 200,000 per cm, and no gap is given where it ends well below the cells' lowest transitions. The index is at 633 nm, from ε∞ in a finite field, with that spectrum's dispersion.", "check_against_measurements": {"summary": "Against measurements on dense films and bulk glasses of oxides and oxynitrides, this method's mean error, and its root-mean-square error in a change, were: density 1% low and 5% (45 cases); Young's modulus 18% low and 21% (29 cases); index 1% high and 3% (34 cases); dielectric constant κ 3% low and 37% (76 cases); Tauc gap 13% low and 23% (31 cases, and 1 with no value). Over amorphous materials of all sorts, they were 1% high and 2% for 50 bond lengths, and 1% high and 13% for 53 coordination numbers. No formation energy or thermal conductivity was compared.", "properties": {"density": {"bar": "met", "least_change_taken_as_resolved": "12%"}, "Young's modulus": {"bar": "missed, with an error in a change of 21% (23% among films), against a bar of 11% and 64% for predicting no change", "least_change_taken_as_resolved": "26%"}, "refractive index": {"bar": "missed, with an error in a change of 4.1% among films, against a bar of 3.5% and 19% for predicting no change", "least_change_taken_as_resolved": "7%"}, "dielectric constant κ": {"bar": "missed, with an error in a change of 37% (45% among films), against a bar of 15% and 90% for predicting no change", "least_change_taken_as_resolved": "57%"}, "Tauc gap": {"bar": "missed, with an error in a change of 23%, against a bar of 9% and 39% for predicting no change", "least_change_taken_as_resolved": "26%"}, "mean bond length": {"bar": "missed, with an error in a change of 2.7% among films, against a bar of 2% and 22% for predicting no change", "least_change_taken_as_resolved": "4%"}, "mean coordination number": {"bar": "missed, with an error in a change of 13% (15% among films), against a bar of 10% and 69% for predicting no change", "least_change_taken_as_resolved": "17%"}}}, "known_limit": "In the comparison with measurements, five of nine films with much La or Zr had a calculated κ of 1.6 to 1.8 times the measured one, though two of LaLuO₃ had a third too little. So a rise in κ that comes from adding either may not be real.", "atoms_in_the_cell": {"O": 63, "Pb": 11, "Zr": 26}, "density_g_per_cm3": 6.536, "youngs_modulus_gpa": 84.631, "mean_coordination": 5.892, "mean_bond_length_angstrom": 2.212, "formation_energy_ev_per_atom": -3.111, "static_dielectric_constant": 23.523, "refractive_index": 2.284, "tauc_gap_ev": 3.533, "bulk_modulus_gpa": 81.524, "shear_modulus_gpa": 31.889, "electronic_dielectric_constant": 4.96, "hse06_gap_between_levels_at_gamma_ev": 3.594, "failures": [], "structure_from_the_learned_potential": {"cubic_cell_side_angstrom": 11.319, "positions_angstrom": {"O": [[9.265, 2.418, 7.092], [3.955, 11.104, 2.453], [1.237, 7.981, 4.671], [6.667, 3.17, 7.551], [9.55, 8.436, 2.475], [0.118, 5.975, 2.366], [9.043, 5.953, 0.829], [10.942, 0.731, 0.211], [4.429, 6.195, 5.731], [7.345, 5.172, 5.886], [6.376, 4.428, 1.638], [7.153, 7.766, 5.759], [5.739, 1.632, 2.199], [1.162, 7.171, 10.94], [4.446, 0.371, 5.011], [5.739, 9.118, 8.221], [3.719, 3.126, 5.153], [11.296, 11.033, 3.108], [3.578, 1.317, 7.746], [2.255, 5.378, 9.403], [8.207, 5.336, 8.373], [10.258, 9.084, 11.196], [8.265, 4.276, 3.526], [4.234, 4.053, 7.623], [0.206, 1.912, 8.688], [6.392, 9.633, 3.765], [3.86, 3.547, 2.287], [6.958, 6.938, 2.742], [6.273, 2.445, 4.965], [3.69, 8.165, 3.175], [3.462, 8.144, 10.034], [5.502, 6.593, 8.422], [9.052, 8.226, 7.649], [9.483, 6.883, 4.664], [10.146, 6.817, 10.035], [9.279, 3.093, 10.917], [2.447, 10.191, 7.853], [4.53, 10.693, 9.954], [3.98, 9.059, 6.035], [0.599, 8.419, 8.364], [2.068, 1.896, 3.048], [0.841, 8.477, 2.114], [5.122, 6.9, 0.193], [9.189, 9.724, 4.758], [1.372, 3.644, 6.801], [10.682, 5.859, 7.358], [8.429, 10.461, 9.812], [2.005, 6.615, 7.046], [9.957, 4.33, 5.554], [7.038, 4.759, 10.536], [2.658, 5.76, 1.474], [7.407, 7.671, 10.518], [6.288, 1.696, 11.013], [10.948, 4.387, 9.401], [6.045, 0.581, 7.39], [11.14, 3.444, 3.084], [1.169, 3.367, 0.484], [0.322, 9.906, 5.89], [5.948, 9.716, 0.551], [3.692, 1.655, 0.271], [8.77, 1.722, 4.28], [2.099, 5.224, 4.125], [4.46, 4.425, 10.428]], "Pb": [[1.584, 0.199, 1.527], [1.648, 9.497, 10.069], [1.504, 0.911, 7.018], [5.836, 5.158, 3.952], [9.713, 10.279, 6.868], [8.044, 2.542, 2.097], [7.146, 0.187, 5.116], [7.674, 1.314, 9.075], [2.816, 3.14, 9.371], [9.173, 10.789, 0.753], [11.033, 1.622, 4.386]], "Zr": [[4.47, 10.705, 7.959], [4.098, 1.799, 3.493], [0.622, 6.423, 8.872], [4.985, 2.352, 6.634], [5.113, 0.231, 0.565], [8.944, 8.548, 9.65], [5.462, 8.625, 10.286], [1.766, 3.919, 2.318], [8.828, 6.405, 6.605], [2.063, 7.052, 3.028], [6.079, 4.766, 8.727], [4.45, 9.81, 3.945], [3.187, 6.299, 10.924], [6.917, 6.225, 0.857], [10.82, 3.696, 7.437], [1.778, 8.585, 6.612], [9.074, 5.017, 10.224], [10.778, 7.347, 0.88], [2.848, 4.913, 6.041], [7.982, 8.248, 3.875], [8.073, 3.273, 5.672], [5.406, 7.636, 6.712], [10.048, 5.093, 3.657], [11.038, 9.211, 3.819], [5.077, 3.205, 0.632], [11.137, 2.475, 10.614]]}}, "structure_relaxed_by_dft": {"cubic_cell_side_angstrom": 11.287, "positions_angstrom": {"O": [[9.23, 2.391, 7.019], [3.954, 11.086, 2.447], [1.223, 7.939, 4.682], [6.654, 3.13, 7.492], [9.514, 8.416, 2.442], [0.13, 5.971, 2.352], [9.029, 5.908, 0.877], [10.856, 0.748, 0.241], [4.387, 6.197, 5.691], [7.253, 5.178, 5.893], [6.373, 4.417, 1.626], [7.15, 7.764, 5.728], [5.747, 1.617, 2.174], [1.182, 7.176, 10.919], [4.392, 0.381, 5.043], [5.758, 9.08, 8.188], [3.682, 3.123, 5.148], [11.27, 11.009, 3.099], [3.589, 1.312, 7.778], [2.25, 5.349, 9.385], [8.231, 5.249, 8.32], [10.264, 9.088, 11.15], [8.212, 4.269, 3.533], [4.223, 4.035, 7.595], [0.152, 1.891, 8.658], [6.374, 9.644, 3.74], [3.873, 3.524, 2.277], [6.892, 6.935, 2.744], [6.207, 2.448, 4.893], [3.698, 8.143, 3.183], [3.471, 8.107, 9.965], [5.512, 6.562, 8.39], [9.037, 8.198, 7.606], [9.467, 6.887, 4.631], [10.117, 6.799, 10.039], [9.23, 3.084, 10.883], [2.445, 10.169, 7.846], [4.533, 10.631, 9.937], [3.985, 9.047, 6.039], [0.568, 8.42, 8.343], [2.065, 1.892, 3.065], [0.85, 8.464, 2.122], [5.118, 6.885, 0.182], [9.159, 9.726, 4.732], [1.337, 3.63, 6.793], [10.657, 5.859, 7.348], [8.345, 10.416, 9.821], [2.005, 6.606, 7.062], [9.873, 4.385, 5.555], [7.012, 4.762, 10.491], [2.669, 5.738, 1.485], [7.421, 7.635, 10.491], [6.287, 1.675, 10.962], [10.927, 4.384, 9.391], [6.047, 0.563, 7.36], [11.096, 3.44, 3.089], [1.183, 3.331, 0.487], [0.341, 9.909, 5.855], [5.969, 9.678, 0.572], [3.686, 1.659, 0.237], [8.732, 1.718, 4.256], [2.078, 5.198, 4.121], [4.463, 4.395, 10.375]], "Pb": [[1.579, 0.221, 1.503], [1.648, 9.484, 10.068], [1.503, 0.925, 6.996], [5.766, 5.109, 3.916], [9.691, 10.27, 6.861], [8.037, 2.52, 2.066], [7.168, 0.173, 5.108], [7.702, 1.304, 9.043], [2.786, 3.098, 9.383], [9.105, 10.734, 0.803], [11.001, 1.607, 4.39]], "Zr": [[4.471, 10.658, 7.925], [4.114, 1.805, 3.494], [0.629, 6.408, 8.856], [4.957, 2.319, 6.608], [5.107, 0.205, 0.559], [8.948, 8.533, 9.607], [5.471, 8.603, 10.246], [1.775, 3.901, 2.324], [8.806, 6.378, 6.559], [2.065, 7.033, 3.033], [6.069, 4.728, 8.669], [4.427, 9.801, 3.95], [3.193, 6.276, 10.893], [6.91, 6.22, 0.864], [10.751, 3.698, 7.417], [1.778, 8.57, 6.612], [9.04, 5.001, 10.202], [10.738, 7.334, 0.88], [2.832, 4.891, 6.041], [7.94, 8.246, 3.841], [8.015, 3.275, 5.631], [5.407, 7.602, 6.679], [10.005, 5.097, 3.616], [11.015, 9.185, 3.82], [5.1, 3.182, 0.603], [11.092, 2.464, 10.582]]}}, "run_times": ["melt and quench on the learned potential PET-MAD-S 1.6 (with VASP's single points, to correct its pressure), 6 runs (100 to 102 atoms): 3,357 to 5,413 s each on 4 vCPUs (AMD EPYC, Intel Xeon).", "r²SCAN+rVV10 relaxation in VASP, 6 runs (100 to 102 atoms): 335 to 1,082 s each on 16 vCPUs (AMD EPYC, Intel Xeon).", "r²SCAN response to a field in VASP, 4 runs (100 atoms): 1,357 to 2,713 s each on 16 vCPUs (AMD EPYC, Intel Xeon).", "r²SCAN response to a field in VASP (again, by damped steps, as the Born charges had missed their sum rule), 4 runs (100 atoms): 3,363 to 4,603 s each on 16 vCPUs (AMD EPYC, Intel Xeon).", "r²SCAN+rVV10 force constants in VASP, 4 runs (100 atoms): 366 to 719 s each on 16 vCPUs (AMD EPYC).", "r²SCAN+rVV10 elastic constants in VASP, 6 runs (100 to 102 atoms): 722 to 1,812 s each on 16 vCPUs (AMD EPYC).", "HSE06 levels in VASP, 4 runs (100 atoms): 278 to 522 s each on 16 vCPUs (AMD EPYC, Intel Xeon).", "r²SCAN optical spectrum in VASP, 4 runs (100 atoms): 663 to 1,465 s each on 16 vCPUs (AMD EPYC, Intel Xeon)."]}